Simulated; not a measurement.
{"formula": "Cu2ScO4", "space_group": "C2/c", "property": "relaxed structure and formation energy", "method": {"name": "r²SCAN", "program": "dft", "known_error": "On oxides and halides in our tests, it missed measured formation enthalpies by 0.07 eV per atom and volumes by 1% on average. Its competing phases and elements may have used one too. Put on one zero, their energies agreed within 0.13 meV per atom in nine of ten, but about one magnetic run in fifty ended in another state."}, "notes": ["A learned potential took the relaxation's first steps, and DFT finished it. No distortion of lower symmetry was looked for, except any that an order of spins or orbitals brings, so the crystal may be unstable against one.", "The hull is built from a list of measured and predicted phases of these elements, in the same method. Most of those were relaxed by a learned potential and then loosely by DFT, which in a few left the potential's cell as it was.", "In our tests the cohesive energies of 22 transition metals missed by 0.4 eV per atom on average, and a compound carries its elements' errors in proportion.", "A label such as Cu1 counts that element's sites, in the structure's order.", "The formation energy is relative to fcc Cu, hcp Sc (ferromagnetic in r²SCAN, unlike the real metal; the moments lower that metal by about 40 meV per Sc atom) and O₂ molecules.", "The relaxed crystal is itself among the listed phases, one from the Materials Project.", "Its gap is called direct or indirect in the zone of the magnetic cell, which is twice as large as the crystal's primitive cell and folds its bands.", "r²SCAN can choose the wrong magnetic order, or give one to a crystal that really has none."], "caution": "Some of these results are doubtful; see the notes after them.", "structure": {"cell": {"a": 7.529, "b": 9.366, "c": 5.391, "beta": 133.38}, "sites": [["Cu", "4a", 0, 0, 0], ["Cu", "4c", 0.25, 0.25, 0], ["Sc", "4e", 0, 0.3735, 0.25], ["O", "8f", 0.1613, 0.1799, 0.2172], ["O", "8f", 0.1965, 0.4262, 0.0949]], "relaxed_in": "r²SCAN", "before_relaxation": {"source": "a calculated one from the Materials Project", "space_group": "C2/c", "cell": {"a": 7.553, "b": 9.365, "c": 5.402, "beta": 133.48}, "sites": [["Cu", "4a", 0, 0, 0], ["Cu", "4c", 0.25, 0.25, 0], ["Sc", "4e", 0, 0.3739, 0.25], ["O", "8f", 0.1601, 0.18, 0.2156], ["O", "8f", 0.1967, 0.4265, 0.0945]]}}, "values": {"formation_energy_eV_per_atom": -1.818, "energy_above_hull_meV_per_atom": 4, "cohesive_energy_eV_per_atom": 5.13, "band_gap_eV": 0.46, "gap_is_direct": false, "least_direct_gap_eV": 0.55, "density_g_per_cm3": 5.67, "volume_Å3_per_atom": 9.87, "magnetic_order": "antiferromagnetic", "kind_of_order_is_decided_in_this_method": true, "net_moment_μB_per_formula_unit": 0.0, "dimensions_of_bonding": 3, "is_polar": false, "nearest_neighbours_Å": {"Cu–O": 1.82, "Sc–O": 2.2}, "neighbours": {"Cu1": "4 O (2 at 1.90 and 2 at 1.93 Å) and 2 Cu at 2.70 Å [CuO₄ square, angles 82 to 98°]", "Cu2": "4 O (2 at 1.82 and 2 at 1.85 Å) and 2 Cu at 2.74 Å [CuO₄ square, angles 84 to 96°]", "Sc": "8 O at 2.20 to 2.32 Å [distorted ScO₈ triangular dodecahedron]", "O1": "2 Cu at 1.82 and 1.93 Å (106° apart) and 2 Sc at 2.22 and 2.26 Å", "O2": "2 Cu at 1.85 and 1.90 Å (109° apart) and 2 Sc at 2.20 and 2.32 Å"}, "shortest_distances_of_other_pairs_Å": {"Cu–Sc": 3.19, "Sc–Sc": 3.58}, "lowest_mixture_of_other_formulas": [{"formula": "Cu3O4", "space_group": "P2_1/c", "share_of_atoms": 0.5, "formation_energy_eV_per_atom": -0.668, "structure_is_by_analogy": true}, {"formula": "Sc2O3", "space_group": "Ia-3", "share_of_atoms": 0.357, "formation_energy_eV_per_atom": -3.857, "structure_is_from": "the Materials Project"}, {"formula": "CuO", "space_group": "C2/c", "share_of_atoms": 0.143, "formation_energy_eV_per_atom": -0.771, "structure_is_from": "the Materials Project"}], "energy_above_that_mixture_meV_per_atom": 4}, "notes_on_the_results": {"notes": ["Through its 4 O, each Cu shares edges with 2 Sc, and corners with 4 Cu (Cu–O–Cu 106 to 109°) and 4 Sc. Through its 8 O, Sc shares edges with 4 Cu and 4 Sc, and corners with 8 Cu.", "Another structure of this formula, one built by analogy with a form of LuCu₂O₄, in space group I4_1/a, lies 1 meV per atom above the crystal, which counts as a tie, and has nearly the same volume.", "Without a U, the gap in r²SCAN of a compound with moments on an open d shell can be several times too narrow."]}, "run_times": {"relaxation_and_ground_state": ["The learned potential PET-MAD, first guess at the structure, which DFT may not use (14 atoms): 12 s on 4 vCPUs (AMD EPYC).", "r²SCAN single point, 4 runs (14 atoms): from 9 s (128 k-points, light settings) to 13 s (75 k-points, spin-polarised) on 4 vCPUs (AMD EPYC), summing to 40 s.", "r²SCAN single point, 15 runs (spin-polarised): from 5 s (14 atoms, 128 k-points, light settings) to 61 s (28 atoms, 330 k-points) on 16 vCPUs (AMD EPYC), summing to 5.4 min.", "r²SCAN relaxation, 2 runs (spin-polarised): 27 s (14 atoms, 288 k-points, 8 steps) and 90 s (28 atoms, 330 k-points, 6 steps) on 16 vCPUs (AMD EPYC).", "r²SCAN single point with band energies, 2 runs (28 atoms, 330 k-points, spin-polarised): 48 s (bands at 30 k-points) and 81 s (bands at 159 k-points) on 16 vCPUs (AMD EPYC).", "Together these used 2.6 vCPU-hours."]}}